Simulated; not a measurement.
{"material": "amorphous SiO₂/largely crystalline HfO₂ with an oxide layer of 50% Mg and 50% Y", "family": "dipole layers between amorphous silica and largely crystalline hafnia", "design": {"dopant": "Mg", "codopant": "Y", "share": 50}, "added_cations_1e14_per_cm2": {"Mg": 3.63, "Y": 3.63}, "method": "Learned potentials made this structure. NEP89 quenched the two films, and PET-MAD relaxed them, and then, with every mass set to 25 u, melted the middle of the stack at 5000 K, held it at 3200 K for 4.5 ps, cooled it to 1400 K in 9 ps and then to 100 K, and relaxed it. r²SCAN at 500 eV (PAW, Γ point, dipole correction) then relaxed it for up to 12 steps, towards 0.12 eV/Å. Atoms tagged 0 stayed where the potentials put them, and those tagged 2 moved as one body. The undoped stacks' and crystalline oxides' values were calculated beforehand in the DFT code, with the same PAW files. A threshold shift is the vacuum step of a blank, which is the same stack with a layer of HfO₂, less this stack's.", "check_against_measurements": "This method missed its check: for six elements, differences between mean shifts were 0.32 V off, where 0.25 was allowed and predicting no change gives 0.44. That supports a large change's direction, and not its size. The other quantities are unchecked. Measured with Y alone, in other stacks: −0.14 V for 0.1 nm of its oxide, and −0.22 V for 0.7 nm (Zheng et al., IEEE Transactions on Electron Devices, 2022).", "limits": "There is no silicon channel, gate metal or fixed charge, and the layer was put at the interface by hand. The potentials have no explicit long-range electrostatics. PET-MAD's energies favour large dipoles more than r²SCAN's do, so it probably exaggerates differences between layers. The slab's free faces can set its gap. The melt's height is fixed by an assumed volume for each oxide, which the added thickness mostly repeats.", "note": "This is one small glass. Its step scatters from glass to glass by 0.6 to 1.2 V, depending on the layer, so only the mean of many is a prediction. A state's shares are as the DFT code divides it among the atoms, and another division would give other shares.", "zero_of_the_shifts": "The blank only adds HfO₂ to HfO₂, which should shift nothing, yet its vacuum step lies 0.26 ± 0.05 V from that of the stack with no layer, for an unknown cause. So the zero of these shifts is unsure by about that much, and those from the blank were mostly more negative than the measured ones.", "threshold_shift_of_all_cells_V": {"mean": -0.422, "standard_error": 0.072, "cells": 128, "mean_from_the_stack_with_no_layer": -0.158}, "r2SCAN": {"vacuum_step_hafnia_less_silica_eV": -0.961, "slab_gap_eV": 4.281, "highest_filled_state_shares": {"O": 0.94, "Si": 0.01, "Hf": 0.01, "Mg": 0.01, "Y": 0.03}, "lowest_empty_state_shares": {"O": 0.39, "Si": 0.0, "Hf": 0.61, "Mg": 0.0, "Y": 0.0}, "threshold_shift_V": -0.457, "largest_force_left_eV_per_angstrom": 0.092, "dopants": {"Mg": {"effective_coordination_number": 4.01, "oxygen_bond_angstrom": 2.006, "share_of_its_oxygens_on_Si": 0.5, "share_of_its_oxygens_on_Hf": 0.43}, "Y": {"effective_coordination_number": 5.14, "oxygen_bond_angstrom": 2.266, "share_of_its_oxygens_on_Si": 0.55, "share_of_its_oxygens_on_Hf": 0.5}}, "Si_O_Si_bridges": 42, "oxygens_on_one_Si": 12, "O_O_bonds": 0}, "structure_from_the_learned_potentials": {"cell_angstrom": [10.5, 10.5, 29.0], "elements": "O O O O O O Si O O O O O Si Si O O Si O O Si O O Si Si O O O Si O Si Si O O O O O Si O O O Si O O Si Si Si O Si Si Si Si Si O O Si Si O O O O O Si O O Si O O O O O O O Hf O Hf Hf O Hf Hf Hf O Hf O O O O O O O Hf Hf O Hf Hf O O O O Hf O O O Hf O O O O Hf O O O O O Hf O O O Hf Hf Hf O Hf O O O Hf Hf O O O O O O O O O O Hf Hf O O O Hf O Mg Y Mg Y O O Y O O O O Mg Y O O O O Mg", "tags": "110111010000111101000011111101010110011010100010111110011111100110000001211121212222122121212111212211212112111221112111122221221122122221211122111111111111111111", "positions_angstrom": [[9.057, 3.163, 11.835], [2.082, 10.495, 12.902], [5.738, 10.232, 6.456], [8.423, 4.637, 16.327], [6.277, 9.096, 17.53], [4.739, 2.537, 9.575], [6.43, 6.566, 7.684], [1.907, 5.634, 11.531], [1.25, 0.537, 7.569], [0.655, 1.933, 5.449], [3.642, 8.702, 6.894], [6.142, 5.999, 9.206], [4.819, 3.522, 10.848], [4.947, 6.494, 10.152], [10.063, 1.314, 9.242], [6.02, 7.611, 14.105], [0.728, 7.141, 8.085], [2.207, 1.867, 9.624], [9.621, 7.134, 5.538], [8.644, 1.46, 8.423], [10.139, 5.967, 7.843], [3.02, 0.403, 5.776], [7.395, 3.34, 16.291], [8.148, 10.205, 12.648], [7.599, 5.561, 13.116], [7.613, 1.022, 11.845], [9.934, 6.455, 12.13], [2.5, 4.362, 12.398], [0.461, 9.756, 5.343], [5.821, 8.284, 12.646], [0.999, 1.764, 8.606], [4.394, 5.05, 10.557], [2.16, 6.698, 7.433], [0.781, 7.189, 9.729], [6.319, 3.325, 11.503], [4.944, 6.432, 6.97], [1.363, 0.512, 5.953], [7.81, 2.368, 9.528], [7.216, 8.971, 12.117], [7.773, 0.113, 8.197], [3.722, 1.275, 9.616], [8.379, 9.39, 6.027], [10.07, 2.034, 14.143], [7.14, 9.61, 7.084], [4.124, 10.233, 6.834], [3.674, 7.267, 7.605], [4.353, 1.194, 13.55], [10.28, 2.947, 6.434], [0.816, 6.828, 11.329], [9.072, 5.995, 13.488], [0.8, 9.422, 12.983], [7.731, 2.494, 11.154], [1.185, 3.405, 12.569], [0.056, 8.493, 7.49], [9.87, 8.713, 6.037], [3.699, 0.121, 12.534], [9.783, 10.008, 12.499], [1.297, 8.214, 12.038], [3.549, 3.217, 11.808], [9.892, 4.592, 13.969], [7.681, 10.385, 14.216], [9.252, 5.818, 6.486], [8.962, 2.128, 6.972], [5.395, 7.173, 11.533], [10.153, 3.222, 13.054], [9.746, 4.379, 5.842], [3.961, 7.389, 9.2], [6.796, 8.162, 7.747], [7.65, 5.815, 6.892], [4.055, 0.388, 8.327], [0.745, 3.134, 7.749], [3.907, 0.426, 10.958], [5.124, 6.654, 22.126], [8.493, 4.16, 19.494], [5.067, 0.274, 18.108], [8.694, 5.623, 18.141], [5.123, 2.77, 23.6], [6.765, 8.177, 19.356], [3.373, 4.066, 23.23], [1.662, 0.644, 18.146], [1.624, 2.771, 23.602], [6.875, 9.318, 23.227], [10.374, 0.288, 21.841], [6.873, 2.817, 21.645], [2.041, 3.381, 15.55], [5.126, 8.023, 23.598], [5.123, 10.463, 23.652], [4.907, 5.46, 15.994], [3.371, 2.816, 21.645], [1.716, 5.805, 18.222], [3.374, 9.317, 23.227], [8.391, 9.393, 19.392], [6.871, 4.067, 23.23], [10.403, 3.182, 19.601], [5.203, 9.417, 19.781], [1.658, 4.308, 19.844], [3.374, 0.289, 21.838], [6.89, 1.134, 18.368], [8.621, 6.653, 22.128], [10.377, 8.067, 21.641], [5.071, 0.674, 16.134], [8.734, 1.706, 20.006], [10.374, 9.314, 23.229], [1.654, 1.717, 19.969], [3.375, 5.539, 21.84], [0.021, 4.568, 17.985], [5.013, 1.659, 19.955], [1.623, 6.653, 22.125], [10.444, 1.95, 17.997], [3.398, 1.779, 17.881], [10.107, 7.15, 17.835], [8.624, 8.022, 23.598], [8.623, 10.464, 23.657], [6.789, 2.816, 19.526], [3.236, 4.461, 17.886], [3.527, 6.925, 18.052], [10.374, 2.814, 21.648], [8.822, 0.535, 18.124], [10.117, 8.244, 19.553], [3.378, 3.113, 19.503], [9.014, 9.786, 16.549], [5.125, 1.404, 22.127], [3.375, 8.066, 21.643], [1.623, 5.212, 23.653], [5.123, 5.213, 23.654], [5.071, 5.503, 17.999], [1.623, 1.403, 22.129], [8.625, 2.772, 23.602], [6.919, 6.606, 17.879], [5.153, 4.178, 19.629], [8.62, 5.212, 23.656], [6.872, 5.539, 21.84], [1.572, 7.252, 19.831], [6.877, 8.067, 21.642], [1.623, 8.021, 23.596], [6.876, 0.291, 21.839], [1.624, 10.462, 23.655], [3.572, 8.202, 19.563], [10.372, 4.067, 23.231], [0.549, 9.102, 14.531], [5.178, 6.856, 19.947], [8.578, 6.868, 19.961], [8.625, 1.404, 22.13], [10.371, 5.539, 21.842], [6.131, 1.224, 14.57], [5.709, 5.24, 14.012], [10.047, 0.265, 15.155], [3.12, 1.589, 15.423], [4.534, 9.254, 12.766], [3.398, 4.988, 13.606], [10.467, 3.36, 16.035], [1.304, 0.695, 16.184], [6.511, 3.181, 14.935], [0.227, 9.94, 18.792], [3.104, 9.72, 18.331], [0.223, 7.579, 15.774], [7.39, 8.553, 15.688], [8.407, 2.071, 16.481], [1.514, 6.179, 16.253], [6.474, 3.698, 17.611], [9.09, 7.071, 14.74], [2.968, 5.082, 15.55]]}, "structure_after_r2SCAN": {"cell_angstrom": [10.5, 10.5, 29.0], "elements": "O O O O O O Si O O O O O Si Si O O Si O O Si O O Si Si O O O Si O Si Si O O O O O Si O O O Si O O Si Si Si O Si Si Si Si Si O O Si Si O O O O O Si O O Si O O O O O O O Hf O Hf Hf O Hf Hf Hf O Hf O O O O O O O Hf Hf O Hf Hf O O O O Hf O O O Hf O O O O Hf O O O O O Hf O O O Hf Hf Hf O Hf O O O Hf Hf O O O O O O O O O O Hf Hf O O O Hf O Mg Y Mg Y O O Y O O O O Mg Y O O O O Mg", "tags": "110111010000111101000011111101010110011010100010111110011111100110000001211121212222122121212111212211212112111221112111122221221122122221211122111111111111111111", "positions_angstrom": [[9.005, 3.242, 11.701], [1.991, 10.536, 12.752], [5.738, 10.232, 6.456], [8.23, 4.792, 16.149], [6.108, 9.291, 17.392], [4.695, 2.58, 9.506], [6.43, 6.566, 7.684], [1.819, 5.634, 11.442], [1.25, 0.537, 7.569], [0.655, 1.933, 5.449], [3.642, 8.702, 6.894], [6.142, 5.999, 9.206], [4.769, 3.541, 10.796], [4.939, 6.498, 10.142], [10.058, 1.315, 9.241], [5.989, 7.704, 14.04], [0.728, 7.141, 8.085], [2.193, 1.858, 9.629], [9.621, 7.134, 5.538], [8.644, 1.46, 8.423], [10.139, 5.967, 7.843], [3.02, 0.403, 5.776], [7.198, 3.503, 16.134], [8.056, 10.252, 12.544], [7.497, 5.621, 12.955], [7.592, 1.068, 11.712], [9.832, 6.504, 11.985], [2.424, 4.373, 12.305], [0.461, 9.756, 5.343], [5.752, 8.352, 12.583], [0.999, 1.764, 8.606], [4.351, 5.068, 10.526], [2.16, 6.698, 7.433], [0.773, 7.257, 9.702], [6.27, 3.345, 11.427], [4.944, 6.432, 6.97], [1.363, 0.512, 5.953], [7.783, 2.428, 9.436], [7.115, 9.035, 11.981], [7.773, 0.113, 8.197], [3.714, 1.296, 9.59], [8.379, 9.39, 6.027], [9.919, 2.123, 14.033], [7.14, 9.61, 7.084], [4.124, 10.233, 6.834], [3.674, 7.267, 7.605], [4.249, 1.235, 13.472], [10.28, 2.947, 6.434], [0.757, 6.852, 11.278], [8.962, 6.066, 13.338], [0.72, 9.465, 12.888], [7.684, 2.549, 11.058], [1.116, 3.409, 12.475], [0.056, 8.493, 7.49], [9.87, 8.713, 6.037], [3.62, 0.147, 12.469], [9.692, 10.021, 12.405], [1.244, 8.206, 12.035], [3.485, 3.229, 11.733], [9.805, 4.677, 13.823], [7.547, 10.451, 14.088], [9.252, 5.818, 6.486], [8.962, 2.128, 6.972], [5.332, 7.172, 11.537], [10.069, 3.291, 12.936], [9.746, 4.379, 5.842], [3.961, 7.389, 9.2], [6.796, 8.162, 7.747], [7.65, 5.815, 6.892], [4.055, 0.388, 8.327], [0.745, 3.134, 7.749], [3.936, 0.442, 10.913], [4.915, 6.849, 21.947], [8.289, 4.333, 19.308], [4.873, 0.456, 17.987], [8.509, 5.795, 17.961], [4.914, 2.965, 23.42], [6.575, 8.358, 19.193], [3.164, 4.261, 23.05], [1.476, 0.814, 17.991], [1.415, 2.966, 23.422], [6.666, 9.512, 23.048], [10.165, 0.482, 21.662], [6.664, 3.011, 21.466], [1.868, 3.517, 15.416], [4.917, 8.217, 23.418], [4.914, 10.657, 23.472], [4.754, 5.627, 15.84], [3.162, 3.01, 21.465], [1.546, 5.958, 18.061], [3.164, 9.512, 23.048], [8.202, 9.563, 19.231], [6.662, 4.261, 23.05], [10.206, 3.35, 19.422], [5.007, 9.582, 19.628], [1.466, 4.489, 19.665], [3.164, 0.483, 21.658], [6.697, 1.306, 18.261], [8.412, 6.847, 21.948], [10.168, 8.262, 21.461], [4.936, 0.873, 16.032], [8.562, 1.891, 19.829], [10.165, 9.509, 23.049], [1.448, 1.905, 19.796], [3.166, 5.734, 21.661], [-0.175, 4.744, 17.824], [4.799, 1.843, 19.788], [1.414, 6.847, 21.946], [10.259, 2.12, 17.81], [3.202, 1.957, 17.719], [9.893, 7.334, 17.634], [8.415, 8.216, 23.419], [8.414, 10.658, 23.477], [6.596, 3.007, 19.356], [3.072, 4.634, 17.717], [3.338, 7.102, 17.871], [10.165, 3.009, 21.468], [8.623, 0.709, 17.966], [9.923, 8.415, 19.366], [3.191, 3.291, 19.332], [8.871, 9.948, 16.413], [4.916, 1.598, 21.947], [3.166, 8.26, 21.463], [1.414, 5.407, 23.473], [4.914, 5.407, 23.474], [4.894, 5.685, 17.835], [1.414, 1.597, 21.95], [8.416, 2.967, 23.423], [6.751, 6.808, 17.661], [4.963, 4.358, 19.47], [8.411, 5.407, 23.476], [6.663, 5.733, 21.66], [1.37, 7.416, 19.652], [6.668, 8.262, 21.462], [1.414, 8.216, 23.417], [6.667, 0.485, 21.66], [1.415, 10.657, 23.475], [3.375, 8.37, 19.385], [10.163, 4.261, 23.052], [0.479, 9.2, 14.446], [4.99, 7.028, 19.758], [8.382, 7.034, 19.778], [8.416, 1.599, 21.951], [10.162, 5.734, 21.662], [6.032, 1.333, 14.475], [5.591, 5.38, 13.874], [9.967, 0.357, 15.026], [2.987, 1.743, 15.296], [4.433, 9.27, 12.724], [3.309, 5.031, 13.496], [10.297, 3.507, 15.889], [1.174, 0.829, 16.03], [6.326, 3.328, 14.774], [0.046, 10.119, 18.658], [2.914, 9.899, 18.189], [0.08, 7.669, 15.618], [7.272, 8.63, 15.634], [8.176, 2.22, 16.348], [1.346, 6.28, 16.095], [6.269, 3.874, 17.444], [8.986, 7.166, 14.559], [2.822, 5.202, 15.415]]}, "run_times": ["melt and quench of 2 cells with the learned potential PET-MAD, 64 runs (162 atoms): 3,751 to 5,517 s each on 4 vCPUs (AMD EPYC).", "r²SCAN relaxation, 128 runs (162 atoms): 134 to 1,151 s each on 16 vCPUs (AMD EPYC, Intel Xeon).", "HSE06 single point, 4 runs (162 atoms): 426 to 586 s each on 16 vCPUs (AMD EPYC)."]}